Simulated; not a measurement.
{"formula": "Fr3Ca2I2Br5", "space_group": "I4/mmm", "property": "refractive index and optical absorption", "method": {"name": "r²SCAN+rVV10 by independent particles, moved to HSE06's gap, without excitons, local fields, phonons or spin–orbit coupling", "program": "dft", "known_error": "In our tests on 54 crystals with direct gaps over 1.2 eV, it missed the refractive index measured below the gap by 3% on average, while Abbe numbers were about a quarter too high, and absorption near the edge was often only half the measured."}, "notes": ["If p, d or f levels of I form a band edge, spin–orbit coupling mixes them, which can shrink the spread between polarisations.", "The onsets rest on HSE06's gap, which is too narrow in such halides, and leave out excitons, which lower a real edge and so take back part of that error. In our tests on five, that gap lay from 1.5 eV under the measured edge of absorption to 0.3 above it.", "The remaining notes are on the crystal's structure and ground state.", "Nearly all the compounds of Fr from which the hull is built are copies of like elements' compounds, so a missing competing phase is likelier than usual.", "The gap of a halide in r²SCAN+rVV10 is typically 25 to 35% too narrow, by our tests.", "With spin–orbit coupling a gap in r²SCAN+rVV10 is usually too narrow, so it needn't be nearer the real one than the gap without."], "caution": "Some of these results are doubtful; see the notes after them.", "structure": {"cell": {"a": 5.685, "c": 30.47}, "sites": [["Fr", "2a", 0, 0, 0], ["Fr", "4e", 0, 0, 0.1769], ["Ca", "4e", 0, 0, 0.4061], ["I", "4e", 0, 0, 0.3043], ["Br", "2b", 0, 0, 0.5], ["Br", "8g", 0, 0.5, 0.0908]], "relaxed_in": "r²SCAN+rVV10", "starting_structure": "a guess, made by putting other elements into another crystal's structure, with its cell estimated from like compounds, by learned potentials and a fit to DFT's volumes"}, "values": {"refractive_index_at_long_wavelengths": 1.78, "electronic_permittivity": 3.17, "refractive_index_at_589_nm": 1.82, "refractive_index_at_589_nm_by_polarisation": {"across c": 1.81, "along c": 1.83}, "birefringence_at_long_wavelengths": 0.012, "birefringence_at_589_nm": 0.014, "abbe_number": 31, "onset_of_direct_absorption_at_1_per_μm_eV": 5.17, "onset_above_band_gap_eV": 0.08, "onset_of_direct_absorption_at_10_per_μm_eV": 5.7, "direct_absorption_at_589_nm_per_μm": 0, "efficiency_of_an_ideal_solar_cell_0.5_μm_thick_by_direct_absorption_percent": 0.0}, "ground_state": {"method": "r²SCAN+rVV10", "program": "dft", "energy_above_hull_meV_per_atom": 0, "magnetic_order": "none"}, "notes_on_the_results": {"notes": ["Every transition is moved up by 0.46 eV, which makes the least direct gap 5.11 eV, as in HSE06. The band gap in HSE06 is 5.08 eV, and without phonons nothing is absorbed between the two.", "The transition across r²SCAN+rVV10's least direct gap, at Γ, is allowed: its Kane energy 2|p|²/m is 4.08 eV, as a mean over polarisations (6.1 across c and 0.00 along c). That is summed over the 2 transitions within about 0.03 eV of the lowest. Another strong transition lies only 0.15 eV higher, and isn't counted.", "Some polarisation reaches 1 per μm at 5.14 eV, and at 5.28 eV all of them do, a spread of 0.14 eV. By axis, it is first reached at 5.14 eV across c and 5.28 eV along c.", "Up to 12 eV, the mean ε₂, smoothed by 0.1 eV, has peaks of 4.5 at 7.4 eV and 4.6 at 8.9 eV.", "Spin–orbit coupling, which is left out, narrows the least direct gap by 0.36 eV, and may move the onsets by as much."]}, "run_times": {"this_property": ["HSE06 single point with band energies (12 atoms, 25 k-points, bands at 4 k-points): 22 s on 32 vCPUs (Intel Xeon).", "r²SCAN+rVV10 single point with independent-particle optics, 2 runs (12 atoms, 49 k-points): 79 s (1 k-point for the optics, 53 empty bands) and 12 min (92 empty bands, k·p interpolation between the k-points) on 4 vCPUs (Intel Xeon).", "Together these used 63 vCPU-minutes."]}}